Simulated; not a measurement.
{"material": "amorphous Sc₁O₀.₉₁N₀.₃₉ on GaN", "family": "amorphous insulators on GaN and silicon carbide", "design": {"channel": "GaN", "host": "Sc", "guest": null, "share": 0.1, "nitrogen": 0.3}, "what": "one cell of amorphous Sc₁O₀.₉₁N₀.₃₉", "formula": "Sc46N18O42", "method": "Quenched from the melt with the learned potential PET-MAD, which also gave the vibrations, and relaxed with its cell in r²SCAN (our DFT code). The gap with vibrations is from one snapshot, so its difference from the gap at rest is noisy. A gap is at Γ. It passes over one filled level for every 20 anions, and up to as many empty ones that are spread over fewer than ten atoms. The optical permittivity is from r²SCAN in VASP.", "check_against_measurements": {"summary": "Barriers for holes were compared with 18 photoemission values from three groups, mostly of simple oxides on GaN. A change of insulator within one group's values was 0.63 eV off, against 1.03 eV for predicting no change, but among the metal oxides alone it was hardly better than predicting no change. Barriers for electrons failed the same check (1.6 eV off, no better than no change), and oxynitrides, the interface's own dipole and the other properties are unchecked.", "properties": {"barrier for holes": {"bar": "missed, with an error in a change of 0.63 eV, where 0.5 was allowed and predicting no change gives 1.03", "least_change_taken_as_resolved": "0.65 eV"}}, "failed": {"barrier for electrons": "an error in a change of 1.63 eV, against a bar of 0.50 and 1.60 for predicting no change"}}, "known_limit": "Against 12 measured cases on GaN and SiC, ten of this method's conduction edges were within about 0.8 eV, as often high as low. MgO's was about 3 eV too low, and that of an oxide of Al and Ti 1.5 eV too high. So a change in the barrier for electrons between insulators was no better than predicting none.", "caveats": ["By our own rule, a cell is partly crystallised if its cations' strongest Bragg peak is over half a perfect crystal's. Glassy ones have 0.15 to 0.4 of it, and some lie between.", "The hybrid's gaps of these glasses can miss those of real films by about 2 eV either way. Silica's is 9.9 eV against a measured 8.9 (Afanas'ev and Stesmans, 2000), and MgO's barriers on GaN are 2.3 eV for holes and 0.1 for electrons, against a measured 1.2 and 2.8 (Supardan and colleagues, 2019)."], "quench_ps": 14.1, "partly_crystallised": false, "gap_ev": {"r2scan": 3.026, "hse06": 3.962, "dielectric_dependent_pbe0": 4.287, "dielectric_dependent_pbe0_with_vibrations": 3.986}, "cations": {"Sc": {"anions_around": 5.413, "median_bond_angstrom": 2.121}}, "largest_force_left_ev_angstrom": 0.035, "structure_from_learned_potential": {"lattice_angstrom": [[11.18, 0.0, 0.0], [0.0, 11.18, 0.0], [0.0, 0.0, 11.18]], "sites_fractional": [["Sc", 0.1024, 0.8191, 0.5121], ["Sc", 0.3785, 0.7514, 0.5941], ["Sc", 0.8242, 0.7224, 0.92], ["Sc", 0.9999, 0.9677, 0.8061], ["N", 0.352, 0.2345, 0.2426], ["Sc", 0.1039, 0.6744, 0.9039], ["Sc", 0.2441, 0.5038, 0.6564], ["Sc", 0.9438, 0.0172, 0.1433], ["N", 0.0177, 0.3594, 0.1318], ["O", 0.2515, 0.7707, 0.9244], ["O", 0.1761, 0.2101, 0.9934], ["Sc", 0.3298, 0.9163, 0.834], ["N", 0.4635, 0.706, 0.0498], ["Sc", 0.4562, 0.6249, 0.2264], ["N", 0.458, 0.7817, 0.7808], ["O", 0.9563, 0.6777, 0.5484], ["O", 0.8847, 0.5983, 0.2685], ["O", 0.8891, 0.851, 0.1659], ["O", 0.5482, 0.188, 0.0833], ["Sc", 0.5531, 0.8687, 0.0099], ["Sc", 0.5983, 0.6346, 0.7219], ["Sc", 0.9831, 0.5567, 0.4254], ["N", 0.2741, 0.6519, 0.2109], ["N", 0.5677, 0.5089, 0.858], ["O", 0.7278, 0.877, 0.383], ["Sc", 0.988, 0.2504, 0.9805], ["Sc", 0.7317, 0.3934, 0.8523], ["Sc", 0.3827, 0.6496, 0.8899], ["O", 0.0846, 0.4438, 0.5762], ["Sc", 0.17, 0.3172, 0.4714], ["Sc", 0.0282, 0.747, 0.1978], ["N", 0.0323, 0.6202, 0.0616], ["N", 0.3783, 0.9811, 0.0089], ["N", 0.8162, 0.1276, 0.2221], ["N", 0.3334, 0.9501, 0.2919], ["O", 0.1284, 0.8738, 0.11], ["Sc", 0.7129, 0.0572, 0.3642], ["O", 0.4219, 0.5593, 0.6699], ["O", 0.812, 0.3707, 0.6923], ["Sc", 0.8979, 0.4936, 0.1084], ["Sc", 0.2985, 0.819, 0.1268], ["O", 0.5337, 0.1045, 0.3729], ["O", 0.2885, 0.3238, 0.7185], ["O", 0.6485, 0.6, 0.5452], ["Sc", 0.4499, 0.0591, 0.1971], ["Sc", 0.4398, 0.2614, 0.4013], ["O", 0.052, 0.9709, 0.4145], ["Sc", 0.25, 0.6083, 0.391], ["O", 0.4121, 0.0599, 0.7531], ["N", 0.9575, 0.0569, 0.9647], ["Sc", 0.1699, 0.2645, 0.1769], ["O", 0.2704, 0.8993, 0.5663], ["O", 0.0925, 0.7108, 0.3656], ["O", 0.0815, 0.2269, 0.3493], ["O", 0.5893, 0.3909, 0.3867], ["Sc", 0.6051, 0.7483, 0.4455], ["Sc", 0.8808, 0.7723, 0.6671], ["O", 0.327, 0.4207, 0.4759], ["Sc", 0.2494, 0.1399, 0.6726], ["O", 0.5473, 0.3388, 0.6007], ["N", 0.525, 0.8705, 0.5538], ["Sc", 0.2284, 0.3565, 0.8987], ["Sc", 0.1572, 0.5189, 0.1567], ["Sc", 0.7236, 0.3223, 0.54], ["O", 0.1108, 0.0908, 0.1753], ["Sc", 0.902, 0.2689, 0.3192], ["Sc", 0.9906, 0.3325, 0.6822], ["N", 0.0835, 0.192, 0.6075], ["Sc", 0.1834, 0.0559, 0.3386], ["O", 0.4023, 0.2915, 0.9202], ["O", 0.2682, 0.412, 0.0727], ["O", 0.0498, 0.354, 0.8451], ["Sc", 0.9546, 0.0746, 0.5482], ["O", 0.6161, 0.2422, 0.8196], ["Sc", 0.4789, 0.3617, 0.7628], ["Sc", 0.7179, 0.2407, 0.1184], ["O", 0.596, 0.9361, 0.1693], ["Sc", 0.7251, 0.8128, 0.2138], ["N", 0.8055, 0.2721, 0.9632], ["Sc", 0.4934, 0.4988, 0.5066], ["O", 0.1763, 0.0143, 0.8178], ["N", 0.433, 0.6586, 0.421], ["O", 0.6381, 0.6634, 0.2746], ["Sc", 0.491, 0.1303, 0.9077], ["O", 0.2292, 0.5436, 0.8371], ["O", 0.6281, 0.9986, 0.8872], ["Sc", 0.6115, 0.585, 0.022], ["O", 0.1328, 0.4713, 0.3384], ["O", 0.2168, 0.6635, 0.5707], ["O", 0.3085, 0.1523, 0.4918], ["N", 0.8109, 0.1736, 0.4694], ["Sc", 0.7218, 0.5027, 0.3243], ["O", 0.7901, 0.543, 0.9624], ["N", 0.9726, 0.7769, 0.8303], ["Sc", 0.1732, 0.0338, 0.011], ["O", 0.5316, 0.4762, 0.1435], ["O", 0.8476, 0.4209, 0.434], ["Sc", 0.4307, 0.3328, 0.102], ["O", 0.6975, 0.7561, 0.0377], ["O", 0.8645, 0.0727, 0.7253], ["N", 0.7199, 0.7648, 0.7629], ["Sc", 0.5878, 0.9016, 0.7242], ["O", 0.989, 0.9093, 0.6259], ["Sc", 0.4064, 0.9827, 0.4628], ["Sc", 0.7707, 0.1167, 0.8639], ["O", 0.7747, 0.3853, 0.2051]]}, "structure_after_r2scan": {"lattice_angstrom": [[11.23, -0.072, -0.067], [-0.072, 10.95, -0.036], [-0.067, -0.036, 11.303]], "sites_fractional": [["Sc", 0.0933, 0.8111, 0.5157], ["Sc", 0.3749, 0.756, 0.5947], ["Sc", 0.8249, 0.7384, 0.9287], ["Sc", 0.0024, 0.9767, 0.7989], ["N", 0.3546, 0.2407, 0.2394], ["Sc", 0.1021, 0.6705, 0.9049], ["Sc", 0.2399, 0.4982, 0.6559], ["Sc", 0.9499, 0.0109, 0.1459], ["N", 0.0157, 0.3515, 0.1359], ["O", 0.251, 0.768, 0.9302], ["O", 0.177, 0.2086, 0.9987], ["Sc", 0.3278, 0.9138, 0.8423], ["N", 0.4612, 0.7057, 0.0525], ["Sc", 0.4595, 0.6276, 0.2288], ["N", 0.4546, 0.7821, 0.7844], ["O", 0.9572, 0.6736, 0.5502], ["O", 0.8877, 0.5952, 0.2612], ["O", 0.8863, 0.8431, 0.1565], ["O", 0.5471, 0.1923, 0.0828], ["Sc", 0.5521, 0.8727, 0.0142], ["Sc", 0.5943, 0.6454, 0.7292], ["Sc", 0.9842, 0.551, 0.4259], ["N", 0.2771, 0.6475, 0.2169], ["N", 0.5662, 0.5121, 0.8604], ["O", 0.7304, 0.8836, 0.3853], ["Sc", 0.99, 0.2447, 0.9787], ["Sc", 0.7344, 0.4044, 0.8494], ["Sc", 0.3799, 0.6443, 0.8913], ["O", 0.0799, 0.431, 0.5786], ["Sc", 0.1698, 0.311, 0.4736], ["Sc", 0.0228, 0.7396, 0.2011], ["N", 0.036, 0.6143, 0.0611], ["N", 0.3804, 0.9836, 0.0114], ["N", 0.8205, 0.1232, 0.2195], ["N", 0.3344, 0.9474, 0.2896], ["O", 0.1258, 0.867, 0.1154], ["Sc", 0.711, 0.0627, 0.3615], ["O", 0.4191, 0.5573, 0.6735], ["O", 0.8114, 0.3757, 0.6915], ["Sc", 0.8979, 0.489, 0.1032], ["Sc", 0.2958, 0.8156, 0.1299], ["O", 0.5329, 0.1085, 0.3705], ["O", 0.2912, 0.3168, 0.7152], ["O", 0.6462, 0.6102, 0.5586], ["Sc", 0.4469, 0.0628, 0.1958], ["Sc", 0.4396, 0.2664, 0.3989], ["O", 0.0478, 0.9597, 0.4104], ["Sc", 0.2517, 0.6044, 0.3928], ["O", 0.4231, 0.049, 0.7566], ["N", 0.9744, 0.0482, 0.969], ["Sc", 0.1713, 0.2604, 0.1795], ["O", 0.2674, 0.9079, 0.5633], ["O", 0.0915, 0.7055, 0.3678], ["O", 0.0798, 0.2187, 0.3503], ["O", 0.5877, 0.3992, 0.3888], ["Sc", 0.6072, 0.7535, 0.452], ["Sc", 0.8757, 0.7634, 0.6724], ["O", 0.3258, 0.4233, 0.4765], ["Sc", 0.2524, 0.1245, 0.6626], ["O", 0.5483, 0.3394, 0.599], ["N", 0.5245, 0.8768, 0.5582], ["Sc", 0.2294, 0.3505, 0.895], ["Sc", 0.1574, 0.5147, 0.1586], ["Sc", 0.7246, 0.33, 0.5364], ["O", 0.1181, 0.0842, 0.1781], ["Sc", 0.9053, 0.2723, 0.3095], ["Sc", 0.9835, 0.3059, 0.6844], ["N", 0.0931, 0.1779, 0.5996], ["Sc", 0.1828, 0.0475, 0.3421], ["O", 0.404, 0.2941, 0.9176], ["O", 0.2685, 0.4167, 0.0662], ["O", 0.0522, 0.3415, 0.8405], ["Sc", 0.9565, 0.0704, 0.5341], ["O", 0.6164, 0.2463, 0.8149], ["Sc", 0.4777, 0.3635, 0.7586], ["Sc", 0.7203, 0.2308, 0.1112], ["O", 0.5947, 0.9425, 0.1734], ["Sc", 0.7234, 0.8186, 0.2171], ["N", 0.8074, 0.2751, 0.9589], ["Sc", 0.4939, 0.5035, 0.5125], ["O", 0.1789, 0.0137, 0.8136], ["N", 0.4345, 0.6645, 0.4267], ["O", 0.6389, 0.6689, 0.2818], ["Sc", 0.4908, 0.1321, 0.9116], ["O", 0.2259, 0.5396, 0.8345], ["O", 0.6325, 0.0072, 0.8926], ["Sc", 0.6114, 0.5888, 0.0224], ["O", 0.1315, 0.4645, 0.3394], ["O", 0.2151, 0.6625, 0.5709], ["O", 0.3118, 0.1516, 0.4843], ["N", 0.8124, 0.1778, 0.4682], ["Sc", 0.7192, 0.501, 0.3129], ["O", 0.7912, 0.5519, 0.9616], ["N", 0.9742, 0.7776, 0.8291], ["Sc", 0.1672, 0.0286, 0.0108], ["O", 0.5387, 0.4792, 0.1484], ["O", 0.8425, 0.4253, 0.4264], ["Sc", 0.4303, 0.3387, 0.0992], ["O", 0.6924, 0.7608, 0.0423], ["O", 0.8894, 0.1152, 0.7271], ["N", 0.7197, 0.7756, 0.7738], ["Sc", 0.5739, 0.9149, 0.7295], ["O", 0.971, 0.9097, 0.6242], ["Sc", 0.4094, 0.9846, 0.4569], ["Sc", 0.7616, 0.1341, 0.845], ["O", 0.7738, 0.3785, 0.1991]]}, "run_times": ["r²SCAN and HSE06 on the channel's crystal in our DFT code (4 atoms): 11 s on 16 vCPUs (Intel Xeon).", "melt, quench and vibrations of the glass with PET-MAD, 6 runs (106 atoms): 2,208 to 2,354 s each on 4 vCPUs (AMD EPYC).", "r²SCAN relaxation of the glass in our DFT code, 6 runs (106 atoms): 88 to 335 s each on 16 vCPUs (AMD EPYC, Intel Xeon).", "levels of the glass in our DFT code, once with HSE06 and twice with dielectric-dependent PBE0, 6 runs (106 atoms): 229 to 548 s each on 16 vCPUs (AMD EPYC, Intel Xeon).", "melt and quench of the insulator on the channel with PET-MAD, 10 runs (291 atoms): 868 to 1,673 s each on 16 vCPUs (AMD EPYC, Intel Xeon).", "r²SCAN relaxation of the stack in our DFT code, 10 runs (381 atoms): 395 to 1,071 s each on 16 vCPUs (AMD EPYC)."]}